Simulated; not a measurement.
{"subject": "Diffusion of Pt in place of Cu, with one Cu vacancy, along the (211) twin boundary of CuAl2 (θ phase)", "series": ["Vacancies, alone or with a guest, diffusing along the (211) twin boundary of CuAl2 (θ phase), in which the moving element changes", "Diffusion of Pt in place of Cu, with one Cu vacancy, along grain boundaries of CuAl2 (θ phase), in which the boundary changes"], "method": "Plane-wave PAW r²SCAN, at a cutoff of 570 eV, with no spin–orbit coupling, zero-point energy, tunnelling or entropy. The periodic cell has 144 sites and one defect, 8.4 Å from its images. Its size is fixed, as are the atoms at its second boundary, 14.1 Å away. The perfect crystal's cell has 96 sites, and meshes that are about as dense. A learned potential proposed the defect's forms and the hops between them, some of several atoms at once, within about 4.5 Å of the boundary. An optimiser of ours then relaxed on r²SCAN's forces the forms that might be lowest, and the forms and saddles of the lowest routes, aiming at 0.03 eV/Å, on 5 k-points and with a Gaussian smearing of 0.25 eV. Those runs had no spin. It passed by those of the host's hops that the potential, corrected by the case's DFT results, put about 0.3 eV or more under their route's top. Hops in which atoms pass from site to site in a ring round the cell, or that take an antisite about half its width from the rest of the defect, were left out. Each relaxed hop was traced from end to end, in steps that move no atom by more than about 1 Å, so a short one may have no points but its ends and its top. No frequencies were calculated. Each energy is a single point on 27 k-points, with a search for lower electronic states, extrapolated from a smearing of 0.15 eV. There the program solves a few k-points and interpolates to the rest, and the search's trials take a coarser mesh. The other methods are such single points on r²SCAN's deciding structures, on 27 k-points, scaled to their own volume of CuAl2: PBEsol (360 eV, lengths × 1.0011) and RPBE (360 eV, lengths × 1.0199). Lengths, charges and moments are r²SCAN's. A route is a chain of hops that carries Pt on without end, at least partly along the named direction, and its migration barrier is its highest point over that defect's lowest form. A guest and its vacancy or extra atom travel together, within about half the cell's width, so routes on which they part are left out. Of the host's atoms only Cu was sent from site to site, so forms and routes with antisites weren't sought, though any that turned up count. They could raise or lower the barrier. Each migration barrier counts from the lowest state in its own cell, so where the boundary binds the mover it can have a higher one than the crystal and still carry more.", "known_errors": "In random cases without a gap, a second search, twice as hard and on another potential, changed the easiest direction's value by 0.03 eV on average (2% of the mean value), and by over 0.1 eV in 4 of 32, and the other direction's by 0.02 eV on average (1% of the mean value), and by over 0.1 eV in 3 of 32. In tests, mostly of metals' grain boundaries, a new search in a cell of about twice the area changed the easiest direction's value by 0.15 eV on average (8% of the mean value), and by over 0.1 eV in 7 of 12, and the other direction's by 0.13 eV on average (6% of the mean value), and by over 0.1 eV in 3 of 11. One ordered boundary or interface at 0 K isn't a real one, which is more disordered and has many routes. ", "lab_check": "Too few measurements could be compared to pass or fail our migration barriers in conducting compounds. The mean error of r²SCAN was 1.56 eV for 3 loosely measured activation energies of guests in films of TiN (205% of their size, with all of ours too high). Such measurements disagree widely, and a film may have open gaps between its grains.", "clean_boundary": {"method": "r²SCAN", "crystal": "θ phase", "disorientation_deg": 68.16, "energy_J_m2": 0.283, "excess_volume_A": -0.0, "work_of_separation_J_m2": 2.2, "roomiest_hole_radius_A": 2.11, "roomiest_hole_radius_in_the_bulk_A": 1.85, "repeat_in_coincidence_cells": 1, "found_by": "A search of 873 trials on interatomic potentials, ranked by the learned PET-MAD, varied the grains' slide, the boundary's number of atoms and its repeat, at the crystal's composition. r²SCAN relaxed the lowest candidates, and this is the lowest of those that ended soundly, or the simplest that ties with it."}, "doubts": ["At the boundary a lone Cu vacancy's lowest route passes through antisites in r²SCAN. Those weren't sought systematically beside the guest, so the guest's barrier may be too high, and its values don't compare with that vacancy's.", "Some of these results are doubtful; see the notes after them."], "in_the_perfect_crystal": [{"defect": "Pt in place of Cu, with one Cu vacancy", "searched": {"PET-MAD": {"starts": 111, "forms": 56, "paths": 181}, "r²SCAN": {"forms": 7, "paths": 7, "further_tops_looked_at": 3}}, "forms": [{"form": "A", "Pt": {"neighbours_A": {"Al": [2.52, 2.52, 2.52, 2.52, 2.6, 2.6, 2.6, 2.61], "Cu": [2.57]}, "next_atom_beyond_those_A": 4.13, "Voronoi_volume_A3": 13.8, "from_the_nearest_Cu_site_A": 0.1, "Bader_charge_e": -4.11}, "emptiest_Cu_site_before_it_was_emptied": {"neighbours_A": {"Cu": [2.4, 2.4], "Al": [2.56, 2.56, 2.56, 2.56, 2.56, 2.56, 2.56, 2.56]}, "next_atom_beyond_those_A": 4.24, "Voronoi_volume_A3": 12.1}, "nearest_atom_to_that_site_now_A": 2.3, "Pt_to_that_A": 2.3, "over_the_lowest_form_eV": {"r²SCAN": 0.0}}, {"form": "B", "Pt": {"neighbours_A": {"Cu": [2.48, 2.48], "Al": [2.55, 2.55, 2.56, 2.56, 2.56, 2.56, 2.58]}, "next_atom_beyond_those_A": 4.19, "Voronoi_volume_A3": 14.1, "from_the_nearest_Cu_site_A": 0.07}, "antisites": ["Al on Cu, 2.6 Å from the empty site"], "element_of_the_empty_site": "Al", "emptiest_Cu_site_before_it_was_emptied": {"neighbours_A": {"Cu": [2.4, 2.4], "Al": [2.56, 2.56, 2.56, 2.56, 2.56, 2.56, 2.56, 2.56]}, "next_atom_beyond_those_A": 4.24, "Voronoi_volume_A3": 12.1}, "nearest_atom_to_that_site_now_A": 0.23, "Pt_to_that_A": 4.91, "host_atoms_well_off_their_sites": 1, "over_the_lowest_form_eV": {"r²SCAN": 1.02}}, {"form": "C", "Pt": {"neighbours_A": {"Al": [2.5, 2.51, 2.51, 2.56, 2.58, 2.59, 2.6], "Cu": [2.55, 2.62]}, "next_atom_beyond_those_A": 4.08, "Voronoi_volume_A3": 13.6, "from_the_nearest_Cu_site_A": 0.14, "Bader_charge_e": -3.72}, "antisites": ["Al on Cu, 4.2 Å from the empty site", "Cu on Al, 2.6 Å from the empty site"], "element_of_the_empty_site": "Cu", "emptiest_Cu_site_before_it_was_emptied": {"neighbours_A": {"Cu": [2.4, 2.4], "Al": [2.56, 2.56, 2.56, 2.56, 2.56, 2.56, 2.56, 2.56]}, "next_atom_beyond_those_A": 4.24, "Voronoi_volume_A3": 12.1}, "nearest_atom_to_that_site_now_A": 0.09, "Pt_to_that_A": 4.85, "host_atoms_well_off_their_sites": 2, "over_the_lowest_form_eV": {"r²SCAN": 1.28}}], "main_hops": [{"hop": 1, "between_forms": ["A", "A"], "atoms_that_move_A": [["Pt", 2.2]], "Pt_at_the_top": {"neighbours_A": {"Al": [2.49, 2.49, 2.49, 2.49]}, "next_atom_beyond_those_A": 3.09, "Voronoi_volume_A3": 16.0}, "top_over_its_two_ends_eV": {"r²SCAN": [1.15, 1.15]}, "top_over_the_lowest_form_eV": {"r²SCAN": 1.15}}, {"hop": 2, "between_forms": ["one that isn't listed", "A"], "atoms_that_move_A": [["Al", 2.42], ["Cu", 2.21]], "Al_at_the_top": {"neighbours_A": {"Pt": [2.39], "Cu": [2.44, 2.61], "Al": [2.58, 2.59, 2.7, 2.7, 2.88, 3.02, 3.11]}, "next_atom_beyond_those_A": 3.65, "Voronoi_volume_A3": 15.0}, "top_over_the_lowest_form_eV": {"r²SCAN": 1.44}}, {"hop": 3, "between_forms": ["C", "B"], "atoms_that_move_A": [["Cu", 2.34]], "Cu_at_the_top": {"neighbours_A": {"Al": [2.39, 2.41, 2.64, 2.69, 2.71], "Pt": [2.53], "Cu": [2.68]}, "next_atom_beyond_those_A": 3.27, "Voronoi_volume_A3": 16.5}, "top_over_its_two_ends_eV": {"r²SCAN": [0.25, 0.5]}, "top_over_the_lowest_form_eV": {"r²SCAN": 1.52}}], "lowest_route_in_any_direction": {"hops_in_a_repeat": 26, "repeat_A": 4.8, "highest_hop": 3, "migration_barrier_eV": {"r²SCAN": 1.52, "PBEsol": 1.55, "RPBE": 1.3}}}], "at_the_boundary": [{"defect": "Pt in place of Cu, with one Cu vacancy", "searched": {"PET-MAD": {"starts": 542, "forms": 378, "paths": 501}, "r²SCAN": {"forms": 48, "paths": 23, "further_tops_looked_at": 3}}, "forms": [{"form": "A", "Pt": {"height_A": 0.39, "neighbours_A": {"Al": [2.54, 2.54, 2.54, 2.56, 2.57, 2.58, 2.6, 2.62], "Cu": [2.59]}, "next_atom_beyond_those_A": 4.11, "Voronoi_volume_A3": 14.0, "from_the_nearest_Cu_site_A": 0.1}, "emptiest_Cu_site_before_it_was_emptied": {"height_A": 0.71, "neighbours_A": {"Cu": [2.38, 2.42, 2.47], "Al": [2.54, 2.55, 2.56, 2.57, 2.64, 2.67, 2.78]}, "next_atom_beyond_those_A": 3.09, "Voronoi_volume_A3": 12.7}, "nearest_atom_to_that_site_now_A": 2.27, "Pt_to_that_A": 2.33, "over_the_lowest_form_eV": {"r²SCAN": 0.0}}, {"form": "B", "Pt": {"height_A": 2.75, "neighbours_A": {"Al": [2.42, 2.48, 2.52, 2.54, 2.61, 2.61, 2.62, 2.63], "Cu": [2.53]}, "next_atom_beyond_those_A": 3.95, "Voronoi_volume_A3": 13.4, "from_the_nearest_Cu_site_A": 0.05}, "emptiest_Cu_site_before_it_was_emptied": {"height_A": 1.74, "neighbours_A": {"Cu": [2.42, 2.47, 2.56], "Al": [2.46, 2.49, 2.49, 2.51, 2.52, 2.52, 2.63]}, "next_atom_beyond_those_A": 3.93, "Voronoi_volume_A3": 11.9}, "nearest_atom_to_that_site_now_A": 2.16, "Pt_to_that_A": 2.38, "over_the_lowest_form_eV": {"r²SCAN": 0.02}}, {"form": "C", "Pt": {"height_A": 3.01, "neighbours_A": {"Al": [2.45, 2.46, 2.53, 2.54, 2.58, 2.6, 2.6, 2.62], "Cu": [2.55]}, "next_atom_beyond_those_A": 4.14, "Voronoi_volume_A3": 13.3, "from_the_nearest_Cu_site_A": 0.06}, "emptiest_Cu_site_before_it_was_emptied": {"height_A": 1.82, "neighbours_A": {"Cu": [2.38, 2.46], "Al": [2.49, 2.52, 2.55, 2.57, 2.57, 2.61, 2.62, 2.71]}, "next_atom_beyond_those_A": 3.57, "Voronoi_volume_A3": 12.7}, "nearest_atom_to_that_site_now_A": 2.22, "Pt_to_that_A": 2.43, "over_the_lowest_form_eV": {"r²SCAN": 0.03}}, {"form": "D", "Pt": {"height_A": 1.72, "neighbours_A": {"Cu": [2.49, 2.59], "Al": [2.52, 2.57, 2.62, 2.63, 2.63, 2.66, 2.69, 2.72]}, "next_atom_beyond_those_A": 3.34, "Voronoi_volume_A3": 13.6, "from_the_nearest_Cu_site_A": 0.12}, "emptiest_Cu_site_before_it_was_emptied": {"height_A": 1.82, "neighbours_A": {"Cu": [2.38, 2.46], "Al": [2.49, 2.52, 2.55, 2.57, 2.57, 2.61, 2.62, 2.71]}, "next_atom_beyond_those_A": 3.57, "Voronoi_volume_A3": 12.7}, "nearest_atom_to_that_site_now_A": 2.23, "Pt_to_that_A": 4.81, "over_the_lowest_form_eV": {"r²SCAN": 0.22}}, {"form": "E", "Pt": {"height_A": 1.7, "neighbours_A": {"Al": [2.47, 2.55, 2.56, 2.59, 2.62, 2.68], "Cu": [2.56, 2.65]}, "next_atom_beyond_those_A": 3.02, "Voronoi_volume_A3": 15.4, "from_the_nearest_Cu_site_A": 2.17}, "antisites": ["Al on Cu, 4.9 Å from the empty site", "Pt on Al, 2.5 Å from the empty site"], "element_of_the_empty_site": "Cu", "emptiest_Cu_site_before_it_was_emptied": {"height_A": 1.82, "neighbours_A": {"Cu": [2.38, 2.46], "Al": [2.49, 2.52, 2.55, 2.57, 2.57, 2.61, 2.62, 2.71]}, "next_atom_beyond_those_A": 3.57, "Voronoi_volume_A3": 12.7}, "nearest_atom_to_that_site_now_A": 0.26, "Pt_to_that_A": 2.66, "host_atoms_well_off_their_sites": 1, "over_the_lowest_form_eV": {"r²SCAN": 0.99}}], "main_hops": [{"hop": 1, "between_forms": ["one that isn't listed", "one that isn't listed"], "atoms_that_move_A": [["Cu", 2.74], ["Al", 2.5]], "Cu_at_the_top": {"height_A": 1.7, "neighbours_A": {"Al": [2.4, 2.46, 2.55, 2.63, 2.66, 2.75, 2.8, 2.92], "Cu": [2.41], "Pt": [2.68]}, "next_atom_beyond_those_A": 3.46, "Voronoi_volume_A3": 14.2}, "top_over_the_lowest_form_eV": {"r²SCAN": 1.48}}, {"hop": 2, "between_forms": ["D", "E"], "atoms_that_move_A": [["Pt", 2.29], ["Al", 2.11]], "Pt_at_the_top": {"height_A": 2.01, "neighbours_A": {"Al": [2.42, 2.5, 2.52, 2.54, 2.62], "Cu": [2.59]}, "next_atom_beyond_those_A": 2.89, "Voronoi_volume_A3": 15.4}, "top_over_its_two_ends_eV": {"r²SCAN": [1.35, 0.58]}, "top_over_the_lowest_form_eV": {"r²SCAN": 1.57}}], "lowest_route_along_[01-1]": {"hops_in_a_repeat": 17, "repeat_A": {"[01-1]": 0.84, "normal to [01-1]": 4.8}, "highest_hop": 2, "migration_barrier_eV": {"r²SCAN": 1.57, "PBEsol": 1.52, "RPBE": 1.33}}, "lowest_route_along_the_normal_to_[01-1]": {"hops_in_a_repeat": 17, "repeat_A": {"[01-1]": 0.84, "normal to [01-1]": 4.8}, "highest_hop": 2, "migration_barrier_eV": {"r²SCAN": 1.57, "PBEsol": 1.52, "RPBE": 1.33}}}], "result": {"in the perfect crystal": {"migration_barrier_eV": {"r²SCAN": 1.52, "PBEsol": 1.55, "RPBE": 1.3}}, "along [01-1]": {"migration_barrier_eV": {"r²SCAN": 1.57, "PBEsol": 1.52, "RPBE": 1.33}}, "along the normal to [01-1]": {"migration_barrier_eV": {"r²SCAN": 1.57, "PBEsol": 1.52, "RPBE": 1.33}}, "segregation_energy_eV_negative_if_bound": {"r²SCAN": -0.41, "PBEsol": -0.37, "RPBE": -0.35}, "easiest_top_over_the_lowest_state_in_the_perfect_crystal_eV": {"r²SCAN": 1.16, "PBEsol": 1.15, "RPBE": 0.98}, "easiest_direction_less_the_perfect_crystal_eV": {"r²SCAN": 0.05, "PBEsol": -0.03, "RPBE": 0.03}, "agreement": "In r²SCAN, PBEsol and RPBE the difference is within 0.05 eV of zero.", "with_the_segregation_energy_counted": {"about": "That difference plus the segregation energy is the change in the activation energy of the flux that this defect carries, while it's dilute and in equilibrium with the perfect crystal. A strongly bound one soon fills its sites, and then gains less. Another defect may carry more.", "easiest_direction_less_the_perfect_crystal_eV": {"r²SCAN": -0.36, "PBEsol": -0.4, "RPBE": -0.33}, "agreement": "The methods agree on the sign. In r²SCAN, PBEsol and RPBE that flux has a lower activation energy along the boundary. They span 0.07 eV, or 18% of the largest."}, "log10_rates": {"about": "The common logarithm of (kT/h) exp(−E/kT), per second, with that migration barrier as E. The prefactor is assumed, and entropies and correlation are left out, so it may be off by a few powers of ten. It's for a defect that is already there.", "at_100_C": {"easiest direction": {"r²SCAN": -8.3, "PBEsol": -7.6, "RPBE": -5.1, "spread": 3.2}, "perfect crystal": {"r²SCAN": -7.6, "PBEsol": -8.0, "RPBE": -4.7, "spread": 3.3}}, "at_400_C": {"easiest direction": {"r²SCAN": 1.4, "PBEsol": 1.8, "RPBE": 3.2, "spread": 1.8}, "perfect crystal": {"r²SCAN": 1.8, "PBEsol": 1.5, "RPBE": 3.4, "spread": 1.9}}}}, "structures": {"of": "Pt in place of Cu, with one Cu vacancy, at the boundary, relaxed in r²SCAN", "cell_A": [[6.8402, -4.8015, 0.0], [1.689, 9.603, 0.0], [0.0, 0.0, 28.1067]], "boundary_at_z_A": 14.05, "symbols": "Al Al Al Al Al Al Al Al Al Al Al Al Al Al Al Al Cu Cu Cu Cu Cu Cu Cu Cu Al Al Al Al Al Al Al Al Al Al Al Al Al Al Al Al Al Al Al Al Al Al Al Al Al Al Al Al Al Al Al Al Al Al Al Al Al Al Al Al Al Al Al Al Al Al Al Al Al Al Al Al Al Al Al Al Al Al Al Al Al Al Al Al Al Al Al Al Al Al Al Al Al Al Al Al Al Al Al Al Cu Cu Cu Cu Cu Cu Cu Cu Cu Cu Cu Cu Cu Cu Cu Cu Cu Cu Cu Cu Cu Cu Cu Cu Cu Cu Cu Cu Cu Cu Cu Cu Cu Cu Cu Cu Cu Cu Pt", "lowest_form_A": [[5.3, 4.05, 1.02], [6.82, 1.18, 1.32], [2.38, 4.43, 1.5], [3.8, 1.88, 1.7], [5.43, 0.67, 26.75], [0.71, 0.08, 27.03], [3.82, 3.08, 27.09], [7.02, 2.82, 27.39], [6.14, 8.85, 1.02], [7.67, 5.98, 1.32], [3.22, 9.23, 1.5], [4.64, 6.68, 1.7], [6.27, 5.47, 26.75], [1.55, 4.88, 27.03], [4.67, 7.88, 27.09], [7.87, 7.62, 27.39], [1.46, 2.08, 0.71], [7.63, 3.55, 1.82], [1.59, 2.34, 26.37], [3.09, 0.71, 27.65], [2.31, 6.88, 0.71], [8.48, 8.35, 1.82], [2.43, 7.14, 26.37], [3.93, 5.51, 27.65], [1.46, 2.05, 3.27], [3.85, 4.23, 3.68], [6.16, 2.61, 3.71], [8.48, 4.71, 4.01], [5.3, 0.23, 5.62], [7.64, 2.37, 5.93], [2.32, 0.75, 6.07], [4.66, 2.9, 6.36], [2.31, 3.15, 7.97], [3.8, 0.52, 8.3], [6.98, 3.69, 8.36], [0.81, 1.03, 8.7], [6.17, 1.32, 10.27], [0.82, 3.42, 10.56], [3.18, 1.81, 10.76], [5.52, 4.0, 11.04], [3.15, 4.12, 12.69], [7.94, 4.72, 13.08], [4.75, 1.71, 13.01], [1.52, 2.01, 13.33], [3.22, 0.74, 15.08], [1.65, 3.59, 15.43], [6.1, 0.33, 15.57], [4.72, 2.91, 15.76], [7.04, 2.68, 17.26], [4.65, 0.57, 17.76], [2.36, 2.17, 17.75], [0.02, 0.05, 18.05], [3.2, 4.58, 19.66], [0.88, 2.43, 19.98], [6.21, 4.05, 20.11], [3.88, 1.9, 20.42], [6.24, 1.66, 22.02], [4.74, 4.3, 22.35], [1.56, 1.11, 22.4], [7.72, 3.79, 22.76], [2.4, 3.5, 24.32], [7.73, 1.41, 24.61], [5.36, 3.01, 24.81], [3.06, 0.8, 25.09], [2.3, 6.86, 3.27], [4.69, 9.03, 3.68], [7.0, 7.41, 3.71], [9.33, 9.51, 4.01], [6.14, 5.03, 5.62], [8.49, 7.17, 5.94], [3.16, 5.55, 6.06], [5.5, 7.71, 6.35], [3.14, 7.96, 7.97], [4.65, 5.31, 8.3], [7.83, 8.5, 8.36], [1.66, 5.81, 8.7], [6.98, 6.13, 10.28], [1.66, 8.21, 10.57], [4.03, 6.62, 10.74], [6.34, 8.83, 11.02], [4.02, 9.01, 12.66], [8.77, 9.52, 13.06], [5.55, 6.55, 13.05], [2.48, 6.82, 13.31], [4.06, 5.56, 15.12], [2.42, 8.37, 15.45], [6.94, 5.11, 15.58], [5.55, 7.72, 15.78], [7.88, 7.52, 17.31], [5.47, 5.38, 17.75], [3.17, 6.97, 17.74], [0.86, 4.87, 18.06], [4.06, 9.39, 19.67], [1.72, 7.23, 19.98], [7.05, 8.85, 20.13], [4.71, 6.69, 20.41], [7.08, 6.46, 22.01], [5.57, 9.1, 22.36], [2.4, 5.91, 22.4], [8.57, 8.59, 22.76], [3.25, 8.3, 24.32], [8.58, 6.21, 24.61], [6.21, 7.81, 24.81], [3.91, 5.6, 25.09], [5.33, 0.29, 3.06], [3.81, 1.76, 4.24], [2.3, 3.22, 5.41], [8.49, 4.7, 6.57], [6.16, 1.37, 7.74], [4.65, 2.84, 8.91], [3.17, 4.28, 10.12], [0.78, 0.94, 11.26], [7.04, 2.43, 12.38], [0.85, 1.2, 15.85], [3.15, 4.5, 17.12], [4.71, 3.04, 18.3], [6.23, 1.58, 19.46], [0.03, 0.11, 20.61], [2.38, 3.44, 21.79], [3.9, 1.97, 22.96], [5.39, 0.53, 24.17], [7.74, 3.89, 25.31], [6.17, 5.1, 3.06], [4.65, 6.56, 4.24], [3.14, 8.02, 5.41], [9.34, 9.5, 6.57], [6.99, 6.17, 7.74], [5.48, 7.65, 8.9], [4.0, 9.1, 10.11], [1.67, 5.72, 11.27], [7.8, 7.3, 12.32], [6.32, 8.91, 13.61], [7.87, 7.48, 14.77], [1.64, 6.05, 15.75], [4.03, 9.29, 17.1], [5.54, 7.85, 18.32], [7.07, 6.38, 19.45], [0.87, 4.9, 20.63], [3.22, 8.24, 21.78], [4.74, 6.77, 22.96], [6.24, 5.33, 24.17], [8.59, 8.69, 25.31], [5.52, 4.08, 13.66]], "top_of_the_easiest_route_A": [[5.3, 4.05, 1.02], [6.82, 1.18, 1.32], [2.38, 4.43, 1.5], [3.8, 1.88, 1.7], [5.43, 0.67, 26.75], [0.71, 0.08, 27.03], [3.82, 3.08, 27.09], [7.02, 2.82, 27.39], [6.14, 8.85, 1.02], [7.67, 5.98, 1.32], [3.22, 9.23, 1.5], [4.64, 6.68, 1.7], [6.27, 5.47, 26.75], [1.55, 4.88, 27.03], [4.67, 7.88, 27.09], [7.87, 7.62, 27.39], [1.46, 2.08, 0.71], [7.63, 3.55, 1.82], [1.59, 2.34, 26.37], [3.09, 0.71, 27.65], [2.31, 6.88, 0.71], [8.48, 8.35, 1.82], [2.43, 7.14, 26.37], [3.93, 5.51, 27.65], [1.45, 2.06, 3.26], [3.84, 4.25, 3.68], [6.15, 2.62, 3.7], [8.47, 4.73, 4.01], [5.29, 0.25, 5.62], [7.63, 2.41, 5.93], [2.3, 0.78, 6.07], [4.63, 2.94, 6.35], [2.29, 3.2, 7.95], [3.78, 0.56, 8.3], [6.97, 3.74, 8.37], [0.79, 1.07, 8.7], [6.12, 1.38, 10.27], [0.79, 3.49, 10.54], [3.15, 1.88, 10.75], [5.47, 4.05, 11.05], [3.13, 4.24, 12.64], [7.89, 4.84, 13.06], [4.65, 1.76, 13.02], [1.46, 2.24, 13.45], [3.11, 0.78, 15.05], [1.65, 4.55, 15.12], [5.84, 0.22, 15.44], [4.84, 2.85, 15.77], [7.2, 2.59, 17.3], [4.73, 0.47, 17.77], [2.56, 2.09, 18.13], [0.06, 0.12, 18.02], [3.25, 4.5, 19.64], [0.84, 2.4, 20.13], [6.26, 4.0, 20.11], [3.98, 1.86, 20.46], [6.29, 1.62, 22.02], [4.77, 4.27, 22.34], [1.57, 1.08, 22.44], [7.74, 3.78, 22.76], [2.43, 3.48, 24.34], [7.74, 1.4, 24.61], [5.38, 2.99, 24.82], [3.07, 0.79, 25.1], [2.3, 6.87, 3.27], [4.69, 9.05, 3.68], [6.99, 7.42, 3.71], [9.31, 9.53, 4.0], [6.13, 5.06, 5.62], [8.47, 7.21, 5.94], [3.14, 5.58, 6.06], [5.48, 7.74, 6.36], [3.12, 8.01, 7.96], [4.63, 5.36, 8.29], [7.8, 8.54, 8.35], [1.64, 5.87, 8.67], [6.96, 6.17, 10.28], [1.63, 8.31, 10.6], [3.99, 6.67, 10.75], [6.28, 8.88, 11.01], [3.91, 9.08, 12.68], [8.58, 9.67, 12.9], [5.53, 6.52, 13.01], [2.44, 6.83, 13.28], [4.12, 5.49, 15.09], [2.47, 8.48, 15.37], [6.93, 4.94, 15.55], [5.38, 7.74, 15.72], [7.66, 7.44, 17.22], [5.52, 5.33, 17.74], [3.19, 6.88, 17.66], [0.9, 4.69, 18.04], [4.08, 9.36, 19.68], [1.78, 7.18, 19.96], [7.08, 8.8, 20.12], [4.71, 6.64, 20.4], [7.09, 6.43, 22.0], [5.6, 9.08, 22.35], [2.42, 5.88, 22.42], [8.6, 8.56, 22.76], [3.26, 8.29, 24.32], [8.58, 6.2, 24.61], [6.21, 7.79, 24.82], [3.92, 5.6, 25.09], [5.32, 0.3, 3.06], [3.8, 1.78, 4.24], [2.28, 3.24, 5.4], [8.47, 4.74, 6.56], [6.13, 1.42, 7.72], [4.62, 2.89, 8.9], [3.14, 4.34, 10.1], [0.8, 1.04, 11.28], [6.97, 2.55, 12.35], [5.5, 4.04, 13.62], [7.22, 2.24, 14.82], [3.17, 4.37, 17.06], [4.84, 3.0, 18.29], [6.3, 1.5, 19.45], [0.05, 0.06, 20.6], [2.42, 3.41, 21.82], [3.93, 1.94, 22.97], [5.41, 0.51, 24.16], [7.75, 3.88, 25.31], [6.16, 5.11, 3.06], [4.64, 6.58, 4.24], [3.13, 8.05, 5.41], [9.32, 9.54, 6.56], [6.97, 6.21, 7.75], [5.45, 7.69, 8.91], [3.96, 9.15, 10.11], [1.62, 5.82, 11.19], [7.77, 7.37, 12.29], [6.21, 8.9, 13.55], [7.64, 7.26, 14.7], [3.99, 9.34, 17.11], [5.48, 7.8, 18.31], [7.08, 6.35, 19.45], [0.93, 4.87, 20.63], [3.25, 8.22, 21.78], [4.76, 6.75, 22.95], [6.24, 5.32, 24.16], [8.6, 8.68, 25.31], [1.31, 2.24, 16.06]]}, "notes_on_the_results": {"doubts": ["For Pt in place of Cu, with one Cu vacancy, at the boundary: its route along [01-1] passes a form with an atom on another element's site, and such routes weren't sought systematically.", "For Pt in place of Cu, with one Cu vacancy, at the boundary: its route along the normal to [01-1] passes a form with an atom on another element's site, and such routes weren't sought systematically.", "For Pt in place of Cu, with one Cu vacancy, in the perfect crystal: its route in any direction passes a form with an atom on another element's site, and such routes weren't sought systematically."]}, "run_times": ["search for forms and paths on the learned potential PET-MAD, 3 runs (95 to 143 atoms): 22 to 6,145 s each on 16 vCPUs (AMD EPYC, AMD EPYC 9755).", "force constants on the learned potential PET-MAD, from which DFT's optimiser starts, 26 runs (95 to 143 atoms): 23 to 357 s each on 8 vCPUs (AMD EPYC, AMD EPYC 9755, Intel Xeon).", "r²SCAN relaxations of forms, paths and saddles in the DFT code, 30 runs (95 to 143 atoms): 9 to 138 s each on one H100.", "search for forms and paths on the learned potential PET-MAD, 17 runs (95 to 143 atoms): 2 to 2,694 s each on 8 vCPUs (AMD EPYC, AMD EPYC 9755, Intel Xeon).", "r²SCAN single point, with a search for lower electronic states, in the DFT code, 7 runs (143 atoms): 40 to 62 s each on one H100.", "PBEsol stresses of the perfect crystal, for its lattice, in the DFT code (6 atoms): 51 s on 16 vCPUs (AMD EPYC).", "PBEsol single point, with a search for lower electronic states, in the DFT code, 3 runs (143 atoms): 18 to 27 s each on one H100.", "RPBE stresses of the perfect crystal, for its lattice, in the DFT code (6 atoms): 49 s on 16 vCPUs (AMD EPYC).", "RPBE single point, with a search for lower electronic states, in the DFT code, 3 runs (143 atoms): 18 to 27 s each on one H100.", "r²SCAN single point, with a search for lower electronic states, in the DFT code (144 atoms): 886 s on 16 vCPUs (AMD EPYC 9755).", "PBEsol single point, with a search for lower electronic states, in the DFT code (144 atoms): 15 s on one H200.", "RPBE single point, with a search for lower electronic states, in the DFT code (144 atoms): 20 s on one H200.", "r²SCAN relaxations of forms, paths and saddles in the DFT code, 4 runs (95 atoms): 139 to 580 s each on 8 vCPUs (AMD EPYC 9755).", "r²SCAN single point, with a search for lower electronic states, in the DFT code, 7 runs (95 to 96 atoms): 544 to 853 s each on 8 vCPUs (AMD EPYC, AMD EPYC 9755).", "PBEsol single point, with a search for lower electronic states, in the DFT code, 3 runs (95 to 96 atoms): 120 to 165 s each on 8 vCPUs (AMD EPYC, AMD EPYC 9755).", "RPBE single point, with a search for lower electronic states, in the DFT code, 3 runs (95 to 96 atoms): 129 to 254 s each on 8 vCPUs (AMD EPYC, AMD EPYC 9755)."]}